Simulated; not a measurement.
{"formula": "Sr3Ag3Au8", "space_group": "Immm", "property": "Mössbauer parameters", "of": {"nucleus": "197Au"}, "method": {"name": "r²SCAN", "program": "dft", "known_error": "Those of linear gold(I) were 11 to 38% too small, and those of square-planar gold(III) up to 1.9 mm/s off, most of all where the measured one is near zero."}, "notes": ["Spin–orbit coupling is left out, which can move the gradients at and beside Au. In our tests it moved some heavy elements' by next to nothing, and Bi's in Bi₂Se₃ by over half.", "Where the asymmetry is near 1, the signs and Vzz's axis say little.", "The line was fitted to shifts from −1.47 to +2.45 mm/s, so one outside that range may be further off."], "values": {"sites": {"Au1": {"isomer_shift_mm_per_s": null, "quadrupole_splitting_mm_per_s": 2.09, "Vzz_1e21_V_per_m2": 19.6, "asymmetry": 0.2, "Vzz_axis": "at 71° to its shortest bond (to Au)"}, "Au2": {"isomer_shift_mm_per_s": null, "quadrupole_splitting_mm_per_s": -1.68, "Vzz_1e21_V_per_m2": -14.3, "asymmetry": 0.83, "Vzz_axis": "towards a neighbouring Au"}}}, "structure": {"cell": {"a": 4.625, "b": 9.772, "c": 13.881}, "sites": [["Sr", "2a", 0, 0, 0], ["Sr", "4i", 0, 0, 0.2942], ["Ag", "2d", 0.5, 0, 0.5], ["Ag", "4h", 0, 0.1824, 0.5], ["Au", "8l", 0, 0.2835, 0.1268], ["Au", "8l", 0, 0.3609, 0.337]], "relaxed_in": "r²SCAN", "starting_structure": "a calculated one from the Alexandria database"}, "ground_state": {"method": "r²SCAN", "program": "dft", "energy_above_hull_meV_per_atom": 21, "magnetic_order": "none"}, "notes_on_the_results": {"notes": ["The parameters are for atoms at rest. Velocities are for the γ ray of 77.3 keV. The splitting has the sign of eQVzz, for the ground level's tabulated quadrupole moment Q of +547 mb (Stone, IAEA, INDC(NDS)-0833, 2021). A site's number counts its element's sites in the structure's order.", "At Au1 the isomer shift comes out as +3.82 mm/s.", "At Au2 the isomer shift comes out as +3.58 mm/s.", "By Löwdin's projections in the DFT code, Au1's d orbitals hold 9.76 electrons, and dxy + dx²−y² − (dxz + dyz)/2 − dz² is −0.01, with z along the axis of Vzz; Au2's d orbitals hold 9.75 electrons, and dxy + dx²−y² − (dxz + dyz)/2 − dz² is +0.01, with z along the axis of Vzz. These counts move charge from anions to cations, so they compare only between sites with like neighbours, and to about 0.03 electron. A positive imbalance makes Vzz more positive, but uneven p orbitals, which aren't counted, often outweigh it.", "The isomer shift is against a source in Pt, from the density at the nucleus by a straight line that is fitted to the measured shifts of 12 sites. It misses those by nearly a fifth of their range, so the shift isn't given as a value."]}, "run_times": {"this_property": ["r²SCAN single point with electric field gradients (14 atoms, 675 k-points): 90 s on 4 vCPUs (Intel Xeon).", "r²SCAN single point with electric field gradients on a coarser k-mesh as a check (14 atoms, 288 k-points): 1.9 min on 4 vCPUs (Intel Xeon).", "r²SCAN single point (14 atoms, 288 k-points): 26 s on 16 vCPUs (Intel Xeon).", "Together these used 20 vCPU-minutes."]}}